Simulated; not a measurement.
{"material": "amorphous SiO₂/largely crystalline HfO₂ with an oxide layer of 75% Sr and 25% Te", "family": "dipole layers between amorphous silica and largely crystalline hafnia", "design": {"dopant": "Te", "codopant": "Sr", "share": 75}, "added_cations_1e14_per_cm2": {"Sr": 5.44, "Te": 1.81}, "method": "Learned potentials made this structure. NEP89 quenched the two films, and PET-MAD relaxed them, and then, with every mass set to 25 u, melted the middle of the stack at 5000 K, held it at 3200 K for 4.5 ps, cooled it to 1400 K in 9 ps and then to 100 K, and relaxed it. r²SCAN at 500 eV (PAW, Γ point, dipole correction) then relaxed it for up to 12 steps, towards 0.12 eV/Å. Atoms tagged 0 stayed where the potentials put them, and those tagged 2 moved as one body. The undoped stacks' and crystalline oxides' values were calculated beforehand in the DFT code, with the same PAW files. A threshold shift is the vacuum step of a blank, which is the same stack with a layer of HfO₂, less this stack's.", "check_against_measurements": "This method missed its check: for six elements, differences between mean shifts were 0.32 V off, where 0.25 was allowed and predicting no change gives 0.44. That supports a large change's direction, and not its size. The other quantities are unchecked. Measured with Sr alone, in other stacks: the most negative of five caps of unknown dose (Kirsch et al., Applied Physics Letters, 2008), whose shifts were 0.25 to 0.6 V in size (Sivasubramani et al., VLSI Symposium 2007). No measured shift was compared for Te.", "limits": "There is no silicon channel, gate metal or fixed charge, and the layer was put at the interface by hand. The potentials have no explicit long-range electrostatics. PET-MAD's energies favour large dipoles more than r²SCAN's do, so it probably exaggerates differences between layers. The slab's free faces can set its gap. The melt's height is fixed by an assumed volume for each oxide, which the added thickness mostly repeats.", "note": "This is one small glass. Its step scatters from glass to glass by 0.6 to 1.2 V, depending on the layer, so only the mean of many is a prediction. A state's shares are as the DFT code divides it among the atoms, and another division would give other shares.", "zero_of_the_shifts": "The blank only adds HfO₂ to HfO₂, which should shift nothing, yet its vacuum step lies 0.26 ± 0.05 V from that of the stack with no layer, for an unknown cause. So the zero of these shifts is unsure by about that much, and those from the blank were mostly more negative than the measured ones.", "threshold_shift_of_all_cells_V": {"mean": -1.175, "standard_error": 0.09, "cells": 128, "mean_from_the_stack_with_no_layer": -0.911}, "r2SCAN": {"vacuum_step_hafnia_less_silica_eV": 0.977, "slab_gap_eV": 2.86, "highest_filled_state_shares": {"O": 0.94, "Si": 0.01, "Hf": 0.03, "Sr": 0.02, "Te": 0.0}, "lowest_empty_state_shares": {"O": 0.66, "Si": 0.29, "Hf": 0.0, "Sr": 0.05, "Te": 0.0}, "threshold_shift_V": -2.883, "largest_force_left_eV_per_angstrom": 0.089, "dopants": {"Sr": {"effective_coordination_number": 4.63, "oxygen_bond_angstrom": 2.518, "share_of_its_oxygens_on_Si": 0.33, "share_of_its_oxygens_on_Hf": 0.58}, "Te": {"effective_coordination_number": 3.04, "oxygen_bond_angstrom": 1.892, "share_of_its_oxygens_on_Si": 0.17, "share_of_its_oxygens_on_Hf": 0.5}}, "Si_O_Si_bridges": 46, "oxygens_on_one_Si": 5, "O_O_bonds": 0}, "structure_from_the_learned_potentials": {"cell_angstrom": [10.5, 10.5, 30.0], "elements": "O O O O O Si O Si O O O O Si O Si O Si O Si O O O O Si O Si Si Si O Si O O O Si O Si Si O Si Si O O Si O O Si O Si O O O O O O O Si Si O O O O Si O O O O O O Si O O Si O Hf O O O O Hf Hf O O Hf O O Hf O O Hf O Hf O O O O O Hf O Hf O O O O O O O Hf O O O Hf Hf Hf O O Hf O Hf Hf O O O Hf Hf Hf O O O O O O Hf Hf Hf O O Hf O O O O O O Hf Sr O Sr O Sr O Sr O Te Te O Sr O O Sr O O O", "tags": "000101110101011001100000000101101110000000101101110011000101111110111101122221211211221121212222121122221221211221121212221111222112111211111212111111111111111111", "positions_angstrom": [[1.98, 3.914, 8.227], [7.871, 2.614, 8.344], [5.545, 5.747, 6.849], [4.523, 7.646, 10.299], [4.013, 0.08, 6.268], [1.944, 4.815, 11.576], [4.96, 2.446, 10.623], [9.627, 5.074, 12.137], [9.98, 6.447, 5.467], [9.573, 1.642, 13.064], [4.756, 4.007, 8.616], [6.398, 0.416, 12.111], [0.583, 4.335, 8.956], [6.839, 8.933, 10.511], [3.699, 2.066, 11.554], [0.914, 9.46, 9.206], [7.845, 2.907, 6.729], [0.689, 4.735, 12.593], [1.789, 0.347, 9.862], [8.814, 4.104, 6.208], [8.344, 1.584, 5.894], [6.611, 7.559, 8.526], [1.002, 4.284, 5.813], [5.262, 9.753, 6.884], [1.362, 9.98, 6.692], [8.335, 0.04, 6.416], [10.143, 5.045, 6.307], [9.578, 1.012, 11.545], [5.351, 8.254, 6.261], [4.423, 6.445, 11.441], [8.907, 10.008, 11.635], [2.798, 0.661, 8.52], [9.322, 6.631, 12.133], [7.339, 9.647, 11.9], [2.682, 3.353, 11.603], [9.176, 7.733, 6.105], [5.084, 4.227, 7.047], [10.095, 8.07, 7.402], [2.203, 3.553, 6.638], [0.196, 9.522, 7.757], [6.27, 3.27, 6.479], [4.989, 9.603, 8.472], [5.89, 1.24, 13.429], [9.394, 0.018, 7.671], [8.543, 1.938, 10.758], [5.532, 3.839, 10.025], [2.123, 1.965, 6.334], [6.204, 7.56, 13.84], [7.23, 8.612, 13.127], [2.914, 6.086, 11.926], [6.756, 10.362, 6.756], [8.835, 9.25, 5.487], [5.266, 8.196, 14.939], [4.344, 1.777, 13.04], [10.26, 2.956, 9.129], [2.582, 0.539, 6.921], [6.294, 7.138, 6.978], [2.945, 0.705, 10.993], [7.734, 7.048, 6.297], [5.316, 6.873, 12.691], [8.776, 4.209, 13.206], [8.581, 2.724, 13.859], [6.966, 2.463, 13.633], [2.937, 8.86, 16.064], [1.264, 5.222, 10.151], [10.331, 5.324, 7.909], [7.11, 4.006, 10.074], [9.311, 4.598, 10.573], [8.592, 3.198, 9.737], [5.793, 0.367, 14.719], [3.7, 4.014, 6.23], [5.645, 8.5, 9.496], [7.239, 2.469, 18.907], [1.8, 7.345, 23.006], [5.297, 0.662, 24.533], [0.049, 0.976, 22.707], [5.296, 3.47, 24.471], [1.773, 10.124, 20.497], [8.8, 2.095, 23.0], [5.266, 1.17, 19.087], [1.594, 1.297, 17.02], [1.797, 0.663, 24.528], [3.536, 3.8, 20.401], [3.518, 2.438, 18.939], [5.301, 8.723, 24.479], [5.3, 7.346, 23.01], [10.407, 2.437, 18.878], [7.188, 10.412, 18.802], [3.55, 10.011, 24.105], [1.706, 7.6, 20.844], [0.051, 10.013, 24.103], [5.291, 4.918, 20.625], [3.549, 0.977, 22.713], [8.8, 5.91, 24.53], [5.295, 5.909, 24.533], [7.053, 8.754, 22.528], [1.829, 1.157, 19.028], [0.049, 6.229, 22.711], [8.805, 1.081, 19.396], [5.331, 10.115, 20.529], [1.798, 5.909, 24.526], [3.549, 6.23, 22.71], [1.796, 3.47, 24.466], [7.049, 6.23, 22.718], [5.347, 2.39, 20.819], [3.543, 3.499, 22.516], [0.047, 4.759, 24.095], [5.504, 1.446, 17.153], [0.049, 8.75, 22.525], [8.782, 4.908, 20.517], [0.063, 3.788, 20.404], [3.545, 4.759, 24.097], [5.298, 2.095, 23.004], [8.816, 2.383, 20.936], [6.957, 5.136, 18.731], [7.051, 10.012, 24.109], [7.085, 7.684, 18.773], [1.798, 2.094, 22.997], [7.058, 8.971, 20.37], [1.802, 8.721, 24.474], [8.798, 3.471, 24.47], [0.044, 3.5, 22.512], [1.829, 6.352, 19.121], [5.238, 6.391, 19.119], [0.035, 8.966, 20.401], [8.796, 10.122, 20.787], [7.047, 3.504, 22.518], [7.049, 0.98, 22.719], [8.801, 8.722, 24.482], [8.802, 5.737, 16.803], [4.954, 6.667, 17.039], [7.047, 4.76, 24.102], [7.016, 3.812, 20.408], [3.547, 9.086, 20.38], [8.794, 7.565, 20.779], [8.804, 0.664, 24.53], [8.772, 6.312, 19.031], [1.729, 2.374, 20.813], [5.366, 7.605, 20.826], [1.927, 6.527, 16.964], [3.535, 5.17, 18.857], [3.558, 8.753, 22.523], [0.1, 5.114, 18.754], [8.8, 7.349, 23.011], [6.828, 3.503, 16.738], [7.172, 6.438, 14.592], [6.684, 9.488, 16.546], [3.499, 7.69, 19.0], [0.655, 9.1, 16.893], [8.888, 2.796, 15.432], [8.996, 7.092, 9.898], [4.996, 5.081, 10.89], [8.996, 6.66, 15.177], [3.507, 7.071, 15.873], [8.93, 8.41, 15.834], [3.654, 0.664, 15.932], [10.412, 10.384, 18.809], [0.008, 7.671, 18.796], [0.342, 3.497, 16.765], [0.51, 0.887, 10.764], [3.566, 10.448, 18.726], [1.784, 4.906, 20.637]]}, "structure_after_r2SCAN": {"cell_angstrom": [10.5, 10.5, 30.0], "elements": "O O O O O Si O Si O O O O Si O Si O Si O Si O O O O Si O Si Si Si O Si O O O Si O Si Si O Si Si O O Si O O Si O Si O O O O O O O Si Si O O O O Si O O O O O O Si O O Si O Hf O O O O Hf Hf O O Hf O O Hf O O Hf O Hf O O O O O Hf O Hf O O O O O O O Hf O O O Hf Hf Hf O O Hf O Hf Hf O O O Hf Hf Hf O O O O O O Hf Hf Hf O O Hf O O O O O O Hf Sr O Sr O Sr O Sr O Te Te O Sr O O Sr O O O", "tags": "000101110101011001100000000101101110000000101101110011000101111110111101122221211211221121212222121122221221211221121212221111222112111211111212111111111111111111", "positions_angstrom": [[1.98, 3.914, 8.227], [7.871, 2.614, 8.344], [5.545, 5.747, 6.849], [4.478, 7.599, 10.233], [4.013, 0.08, 6.268], [1.931, 4.794, 11.567], [4.93, 2.402, 10.6], [9.601, 5.066, 12.089], [9.98, 6.447, 5.467], [9.498, 1.619, 13.092], [4.756, 4.007, 8.616], [6.328, 0.394, 12.19], [0.583, 4.335, 8.956], [6.775, 8.957, 10.516], [3.682, 2.048, 11.558], [0.914, 9.46, 9.206], [7.845, 2.907, 6.729], [0.652, 4.688, 12.55], [1.77, 0.349, 9.873], [8.814, 4.104, 6.208], [8.344, 1.584, 5.894], [6.611, 7.559, 8.526], [1.002, 4.284, 5.813], [5.262, 9.753, 6.884], [1.362, 9.98, 6.692], [8.335, 0.04, 6.416], [10.143, 5.045, 6.307], [9.541, 1.015, 11.566], [5.351, 8.254, 6.261], [4.395, 6.414, 11.4], [8.847, 10.016, 11.601], [2.798, 0.661, 8.52], [9.346, 6.63, 12.119], [7.282, 9.656, 11.919], [2.655, 3.328, 11.588], [9.176, 7.733, 6.105], [5.084, 4.227, 7.047], [10.095, 8.07, 7.402], [2.203, 3.553, 6.638], [0.196, 9.522, 7.757], [6.27, 3.27, 6.479], [4.989, 9.603, 8.472], [5.824, 1.234, 13.512], [9.394, 0.018, 7.671], [8.545, 1.964, 10.764], [5.511, 3.8, 10.032], [2.123, 1.965, 6.334], [6.115, 7.581, 13.783], [7.225, 8.578, 13.097], [2.893, 6.069, 11.924], [6.756, 10.362, 6.756], [8.835, 9.25, 5.487], [5.084, 8.268, 14.732], [4.301, 1.791, 13.048], [10.26, 2.956, 9.129], [2.582, 0.539, 6.921], [6.294, 7.138, 6.978], [2.924, 0.686, 10.998], [7.734, 7.048, 6.297], [5.376, 6.836, 12.565], [8.693, 4.179, 13.065], [8.505, 2.756, 13.843], [6.901, 2.461, 13.627], [2.699, 9.059, 15.932], [1.278, 5.218, 10.138], [10.331, 5.324, 7.909], [7.084, 3.975, 10.083], [9.297, 4.647, 10.495], [8.586, 3.215, 9.738], [5.691, 0.424, 14.834], [3.7, 4.014, 6.23], [5.617, 8.484, 9.494], [6.976, 2.769, 18.824], [1.502, 7.66, 22.928], [4.999, 0.977, 24.456], [-0.249, 1.29, 22.63], [4.998, 3.784, 24.394], [1.502, 10.421, 20.388], [8.502, 2.41, 22.923], [4.991, 1.518, 18.969], [1.325, 1.503, 16.94], [1.499, 0.977, 24.451], [3.245, 4.097, 20.342], [3.178, 2.739, 18.881], [5.003, 9.037, 24.402], [5.003, 7.661, 22.933], [10.15, 2.711, 18.806], [6.865, 10.711, 18.665], [3.252, 10.325, 24.028], [1.402, 7.908, 20.769], [-0.247, 10.327, 24.026], [5.007, 5.224, 20.573], [3.251, 1.291, 22.636], [8.502, 6.224, 24.453], [4.997, 6.223, 24.456], [6.756, 9.069, 22.451], [1.549, 1.439, 18.967], [-0.249, 6.543, 22.634], [8.509, 1.372, 19.299], [5.053, 10.448, 20.445], [1.5, 6.223, 24.449], [3.251, 6.544, 22.633], [1.498, 3.784, 24.389], [6.751, 6.545, 22.641], [5.055, 2.703, 20.709], [3.245, 3.813, 22.439], [-0.251, 5.073, 24.018], [5.117, 2.017, 17.064], [-0.249, 9.064, 22.448], [8.501, 5.208, 20.479], [-0.215, 4.066, 20.349], [3.248, 5.074, 24.02], [5.0, 2.409, 22.927], [8.529, 2.679, 20.842], [6.683, 5.441, 18.68], [6.753, 10.327, 24.032], [6.803, 7.973, 18.718], [1.5, 2.409, 22.92], [6.754, 9.299, 20.3], [1.505, 9.035, 24.397], [8.5, 3.785, 24.392], [-0.254, 3.815, 22.435], [1.541, 6.647, 19.094], [4.944, 6.672, 19.09], [-0.256, 9.261, 20.32], [8.484, 10.43, 20.688], [6.75, 3.818, 22.441], [6.752, 1.294, 22.642], [8.503, 9.036, 24.405], [8.579, 5.879, 16.778], [4.704, 7.028, 16.99], [6.75, 5.074, 24.025], [6.734, 4.106, 20.341], [3.288, 9.396, 20.3], [8.52, 7.876, 20.697], [8.506, 0.978, 24.453], [8.511, 6.594, 19.017], [1.429, 2.67, 20.747], [5.064, 7.928, 20.745], [1.651, 6.736, 16.883], [3.253, 5.468, 18.792], [3.26, 9.067, 22.446], [-0.175, 5.402, 18.72], [8.503, 7.663, 22.934], [6.654, 3.816, 16.678], [7.056, 6.482, 14.599], [6.373, 9.334, 16.606], [3.203, 7.987, 18.928], [0.388, 9.457, 16.802], [8.807, 2.959, 15.391], [9.004, 7.211, 9.962], [4.925, 5.026, 10.873], [8.867, 6.784, 15.188], [3.214, 7.265, 15.839], [8.716, 8.524, 15.8], [3.427, 0.903, 15.913], [10.111, 10.662, 18.728], [-0.26, 7.96, 18.705], [0.181, 3.766, 16.754], [0.482, 0.862, 10.786], [3.327, 10.74, 18.602], [1.503, 5.211, 20.588]]}, "run_times": ["melt and quench of 2 cells with the learned potential PET-MAD, 64 runs (162 atoms): 2,706 to 5,179 s each on 4 vCPUs (AMD EPYC, Intel Xeon).", "r²SCAN relaxation, 128 runs (162 atoms): 121 to 1,333 s each on 16 vCPUs (AMD EPYC, Intel Xeon).", "HSE06 single point, 4 runs (162 atoms): 609 to 1,243 s each on 16 vCPUs (AMD EPYC, Intel Xeon)."]}